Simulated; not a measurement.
{"formula": "CdCr2S4", "space_group": "Fd-3m", "property": "the electronic and static permittivities, Born charges and optical vibrations at Γ", "method": {"name": "the dielectric response, starting from the crystal as relaxed in PBE+U (U = 2.8 eV on Cr)", "program": "our DFT code", "run_in": "PBE+U", "as_run": ["Our DFT code calculated the response to a field and the vibrations at Γ by perturbation theory in PBE+U, for the relaxed crystal, in its magnetic order."], "by_quantity": ["birefringence: PBE+U, of the electrons alone, at long wavelengths; in size", "refractive index: PBE+U, of the electrons alone, at long wavelengths"], "in_general": "Perturbation theory gives the electronic permittivity and, except in most magnets, the Born charges. Where it can't take the ground state's functional, another stands in. Harmonic vibrations give the ions' part. Against measurements, r²SCAN's electronic permittivity was typically 5% off (HSE06's 2%), at worst 31% high or 66% low, and the top frequency 3%. Across 120 crystals, r²SCAN's static permittivity was typically 4% off below 20, and 21% above. Our DFT code gives the electrons' response and force constants. A repeat uses VASP. Our own scripts take slopes where runs give only forces or Berry phases, impose symmetry and sum rules, find the modes, and apply Gonze and Lee's formulas.", "caveats": ["In our tests r²SCAN's ε∞ was 7% above measurement in GaAs, but 29% in Cu₂O, whose band edge has d states."]}, "notes": ["Our DFT code calculated the response to a field and the vibrations at Γ by perturbation theory in PBE+U, for the relaxed crystal, in its magnetic order."], "caution": "Some of these results are doubtful; see the notes after them.", "values": {"electronic_permittivity": 9.05, "static_permittivity": 11.7, "refractive_index": 3.009, "birefringence": 0, "lowest_optical_vibration_at_Γ_in_cm⁻¹": 91, "highest_vibration_at_Γ_without_the_longitudinal_shift_in_cm⁻¹": 359, "highest_vibration_at_Γ_with_the_longitudinal_shift_in_cm⁻¹": 365}, "structure": {"origin_choice": 2, "cell": {"a": 10.388}, "sites": [["Cd", "8a", 0.125, 0.125, 0.125], ["Cr", "16d", 0.5, 0.5, 0.5], ["S", "32e", 0.2654, 0.2654, 0.2654]], "relaxed_in": "PBE+U (U = 2.8 eV on Cr)", "starting_structure": "a measured one from the Crystallography Open Database"}, "notes_on_the_results": {"notes": ["Electronic permittivity ε∞, with the ions held: 9.05. Well below the gap and above the vibrations, the mean gives a refractive index of 3.009. In PBE+U, whose gaps are usually too narrow, the least direct gap is only 1.32 eV, so the index and the figures that follow from it may be too large. In our tests r²SCAN's ε∞ was 7% above measurement in GaAs, but 29% in Cu₂O, whose band edge has d states.", "Born charges in e, as means over directions: Cd +2.30, Cr +1.98 (principal values +1.23, +1.23 and +3.50), S −1.57.", "Static permittivity, with the ions free and the cell held: 11.7. Of the 2.65 that the ions add to the mean, 1.34 comes from the vibration at 316 cm⁻¹ (kinetic energy 52% Cr and 48% S), 0.78 from that at 98 cm⁻¹ (54% Cd, 23% S and 23% Cr) and 0.32 from that at 354 cm⁻¹ (62% S and 36% Cr). The polar vibrations' mean frequency, weighted by what each adds and taken over inverse squares, is 162 cm⁻¹.", "Optical vibrations at Γ, without the longitudinal shift, in cm⁻¹: 91 (×3), 98* (×3), 125 (×3), 199 (×2), 222 (×3), 231* (×3), 239 (×2), 257 (×3), 287 (×2), 291, 295 (×3), 316* (×3), 316 (×3), 354* (×3), 355, 359. Those marked * are infrared-active. The lowest one's kinetic energy is 92% Cd, and the highest one's 100% S. With the field that a long polar wave brings, the highest frequency in any direction is 365 cm⁻¹, and that vibration's kinetic energy is 60% S and 38% Cr."], "on_the_method": {"caveats": ["In PBE+U, whose gaps are usually too narrow, the least direct gap is only 1.32 eV, so the index and the figures that follow from it may be too large."]}}, "run_times": {"this_calculation": ["Our DFT code, PBE+U DFPT Γ-point phonons, permittivity and Born charges with their ground state (14 atoms, 5×5×5 k-mesh, 8×8×8 k-mesh for the field's response in a reduced basis, spin-polarised): 5.4 min on 16 vCPUs (Intel Xeon)."]}}